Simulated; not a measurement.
{"material": "amorphous ZnSnO₃", "defect": "N in place of O", "method": "These results are calculated by density functional theory, in the hybrid HSE06 unless a key names another functional. The film is modelled by 6 periodic cells, with no surface, which were chosen from 8 for a low energy and a wide gap. First the learned potential PET-MAD-S 1.6 quenched them from the melt at about 60 K/ps, with springs to keep hot anions from pairing. r²SCAN then aged each by keeping whichever of over 100 local disturbances lowered it, and r²SCAN+rVV10 relaxed it to zero stress. Plain r²SCAN then relaxed its atoms once more. Each site is a random O atom of a cell. The film only relaxes about the defect, and isn't melted or annealed with it, so an impurity that was there during growth may be bonded otherwise. Our plane-wave PAW DFT code relaxed each charge at fixed volume and spin, first in r²SCAN (500 eV) from distorted starts and from the neighbouring charges' structures, and then in HSE06 (450 eV) from the best of those, at the k-point (¼, ¼, ¼), with Γ too for the band edges. Spin–orbit coupling and zero-point motion are left out. Charged cells have Kumagai and Oba's correction, and vertical levels that of Gake et al., both in our own code, with the film's dielectric constants from perturbation theory in r²SCAN, at Γ in one to three of its cells.", "known_error": "In our tests, mostly on vacancies, H and main-group guests in oxides and nitrides, a site's thermodynamic level in HSE06 moved by 0.05 eV in VASP at the same structures (root mean square), by 0.2 in a cell four times as large, and by 0.2 with 60% more starts, which moved a mean of six sites by 0.1. Most hardly moved, and a few by 1 eV or more. Those starts moved HSE06's vertical levels by 0.4 eV, and formation energies in both HSE06 and r²SCAN by 0.2, apart from two sites in Si₃N₄. Where we compared them, HSE06's gaps of such cells lay from about 1.5 eV under measured ones (SiO₂ and AlN) to about 1 over (Nb₂O₅), so whether a level near an edge is in a real film's gap isn't settled.", "check_against_measurements": "In HSE06, eleven vertical levels in amorphous oxides were 0.9 eV from measured absorption, photoemission and detrapping energies (root mean square), which misses our bar of 0.6, though an absorption also has the attraction that these leave out. The error in a change was 1.2 eV, against 2.1 for predicting none. HSE06's thermodynamic levels in two silicate glasses failed against redox potentials in melts: under 80% of pairs were in order, and changes were worse than predicting none. A melt compensates each charge and these cells don't, and the errors follow the defect's charge, by about 1 eV for each unit.", "definitions": "A level is the Fermi level at which two relaxed charges are equal in energy, whatever barrier lies between them. A vertical level keeps the atoms of its first charge, and has no attraction between electron and hole. Each method's edges are its own highest filled and lowest empty levels of the same cell with nothing added. They can be tail states, and they and the film's own traps can lie on the miscoordinated atoms that a fast quench leaves. U is the level at which a charge gains an electron less that at which it loses one. It is given only at sites where every carrier is on or beside the defect, so its mean needn't be the difference of the mean levels. A carrier counts as spread if under about half of it lies in a sphere of 15 atoms' volume. So small a cell can't hold a shallow, hydrogen-like state. A state with no unpaired electron is spin-restricted. Each method has its own state of each charge, which is the lowest that it found, except that one with a spread carrier has to be 0.7 eV lower to count, and one with a carrier trapped elsewhere 0.5 eV. Charges that weren't tried can be lower, as the film itself can trap further carriers. A bond is any contact within 0.45 Å of the covalent radii's sum that no third atom bridges at over 80°. Formation energies have the Fermi level at the method's own valence edge, and exchange atoms with N₂ molecules and O₂ molecules. They leave out what the glass itself gained, where undoing the defect shows a gain. An atom's spin or share is that in its Voronoi cell.", "charges_tried": ["+1", "0", "−1"], "site": "3 of 6", "place_angstrom": [9.17, 5.02, 3.72], "bonds_of_the_O_that_was_there_in_r2scan": "Sn at 2.05, Sn at 2.07, Sn at 2.09 Å", "the_host_cells_atoms_by_number_of_bonds_in_r2scan": {"O": {"2": 1, "3": 41, "4": 21}, "Sn": {"5": 8, "6": 13}, "Zn": {"3": 1, "4": 14, "5": 4, "6": 2}}, "structure_before_relaxing_made_from_the_r2scan_host": {"lattice_angstrom": [[10.747, 0.144, -0.182], [0.147, 10.526, 0.049], [-0.184, 0.046, 11.18]], "positions_angstrom": {"O1": [6.82, 2.32, 3.03], "O2": [4.35, 3.52, 1.99], "O3": [1.56, 0.94, 6.04], "O4": [7.08, 4.97, 2.16], "O5": [7.14, 5.18, 10.19], "O6": [6.42, 7.55, 11.11], "O7": [0.71, 6.9, 3.34], "O8": [3.23, 8.12, 7.2], "O9": [0.74, 7.63, 8.94], "O10": [10.51, 2.65, 7.23], "O11": [6.97, 9.9, 4.93], "O12": [10.38, 9.88, 4.13], "O13": [8.14, 3.71, 7.45], "O14": [9.22, 7.09, 1.08], "O15": [3.57, 2.72, 4.44], "O16": [8.65, 7.45, 4.79], "O17": [3.98, 8.42, 2.37], "O18": [5.56, 3.56, 8.51], "O19": [9.0, 10.28, 1.5], "O20": [3.34, 8.8, 10.35], "O21": [5.9, 2.5, 5.88], "O22": [1.92, 6.29, 5.55], "O23": [2.6, 9.15, 4.46], "O24": [1.3, 2.21, 9.91], "O25": [6.49, 4.95, 4.73], "O26": [5.84, 9.94, 0.78], "O27": [9.66, 2.1, 3.39], "O28": [3.05, 2.8, 7.58], "O29": [10.32, 4.84, 9.75], "O30": [8.89, 2.28, 9.84], "O31": [3.14, 5.52, 3.11], "O32": [10.57, 8.87, 6.55], "O33": [1.15, 9.35, 1.92], "O34": [1.94, 5.27, 8.32], "O35": [4.54, 6.24, 0.67], "O36": [6.33, 1.92, 11.17], "O37": [4.6, 0.31, 3.54], "O38": [4.3, 4.94, 6.59], "O39": [1.01, 3.81, 4.9], "O40": [1.94, 10.29, 8.63], "O41": [1.55, 3.63, 1.38], "O42": [9.92, 10.72, 8.69], "O43": [3.38, 4.0, 10.57], "O44": [7.91, 9.71, 10.26], "O45": [10.13, 5.88, 6.5], "O46": [10.47, 9.08, 10.67], "O47": [4.6, 10.59, 6.8], "O48": [6.67, 6.29, 7.18], "O49": [10.79, 1.36, 0.62], "O50": [6.79, 7.93, 2.67], "O51": [8.1, 8.82, 7.16], "O52": [8.65, 0.95, 5.89], "O53": [4.24, 0.82, 9.42], "O54": [1.63, 6.42, 0.53], "O55": [5.76, 8.98, 8.79], "O56": [9.34, 3.94, 0.85], "O57": [4.66, 6.38, 8.94], "O58": [1.47, 1.1, 3.34], "O59": [4.83, 7.46, 4.8], "O60": [6.83, 0.99, 8.24], "O61": [3.39, 1.13, 1.27], "O62": [8.62, 7.1, 9.06], "Sn63": [8.69, 1.75, 7.75], "Sn64": [4.8, 8.21, 0.55], "Sn65": [8.45, 3.46, 2.54], "Sn66": [10.47, 0.45, 2.45], "Sn67": [0.3, 7.62, 1.49], "Sn68": [7.52, 6.29, 3.62], "Sn69": [10.86, 5.73, 4.62], "Sn70": [1.47, 1.63, 7.98], "Sn71": [6.08, 0.25, 10.08], "Sn72": [10.66, 3.22, 10.93], "Sn73": [2.84, 7.24, 4.0], "Sn74": [9.73, 8.71, 8.5], "Sn75": [3.09, 5.03, 1.15], "Sn76": [2.69, 2.49, 2.64], "Sn77": [3.8, 9.54, 8.42], "Sn78": [9.28, 0.36, 10.7], "Sn79": [6.56, 6.97, 9.16], "Sn80": [8.96, 9.43, 5.39], "Sn81": [5.5, 9.03, 3.79], "Sn82": [6.33, 4.29, 6.68], "Sn83": [3.76, 4.58, 8.67], "Zn84": [6.49, 9.94, 7.06], "Zn85": [1.63, 7.0, 7.34], "Zn86": [8.45, 6.78, 6.69], "Zn87": [1.22, 9.57, 5.7], "Zn88": [3.29, 12.52, 10.73], "Zn89": [3.48, 0.83, 5.2], "Zn90": [1.49, 9.11, 10.17], "Zn91": [2.88, 10.1, 2.59], "Zn92": [0.2, 2.08, 5.11], "Zn93": [7.9, 8.67, 1.0], "Zn94": [4.91, 1.86, 7.58], "Zn95": [9.08, 5.74, -0.34], "Zn96": [4.62, 6.89, 6.7], "Zn97": [2.78, 4.05, 5.71], "Zn98": [1.08, 5.97, 9.87], "Zn99": [5.31, 3.67, 3.74], "Zn100": [6.99, 3.27, 9.94], "Zn101": [7.03, 1.41, 4.76], "Zn102": [5.46, 1.4, 1.66], "Zn103": [10.04, 4.49, 7.8], "Zn104": [6.26, 5.5, 0.57], "N105": [9.17, 5.02, 3.72]}}, "gap_in_hse06_ev": 2.51, "gap_in_r2scan_ev": 1.28, "levels": [{"charges": "+1/0", "above_valence_edge_in_hse06_ev": 1.5, "below_conduction_edge_in_hse06_ev": 1.0, "above_valence_edge_in_r2scan_ev": 0.36}, {"charges": "0/−1", "above_valence_edge_in_hse06_ev": 1.47, "below_conduction_edge_in_hse06_ev": 1.04, "above_valence_edge_in_r2scan_ev": 0.62}, {"charges": "+1/−1", "above_valence_edge_in_hse06_ev": 1.49, "below_conduction_edge_in_hse06_ev": 1.02, "above_valence_edge_in_r2scan_ev": 0.49}], "vertical_levels": [{"from_charge": "0", "to_charge": "−1", "above_valence_edge_in_hse06_ev": 2.59, "below_conduction_edge_in_hse06_ev": -0.08, "notes_on_hse06": ["Here it lies within the conduction band."]}, {"from_charge": "−1", "to_charge": "0", "above_valence_edge_in_hse06_ev": 0.38, "below_conduction_edge_in_hse06_ev": 2.13}], "u_by_charge_in_hse06_ev": {"0": -0.03}, "states_in_hse06": [{"charge": "+1", "unpaired_electrons": 0, "carriers": "on or beside the defect", "lowest_of_the_charges_tried_at_fermi_levels": "below 1.49 eV", "formation_energy_in_hse06_ev": 3.11, "formation_energy_in_r2scan_ev": 4.2, "correction_included_in_hse06_ev": 0.1, "bonds_of_the_added_N": "O at 1.50, Sn at 2.12, Sn at 2.13, Sn at 2.17 Å", "new_bonds_between_anions": ["O25–N105 at 1.49 Å"], "other_minima": [{"uncorrected_energy_over_this_in_hse06_ev": 1.04, "unpaired_electrons": 2}], "unpaired_electrons_tried_in_either_method": [0, 2], "starts": {"HSE06": 2, "r²SCAN": 12}, "largest_force_ev_per_angstrom": 0.028, "relaxed_positions_of_atoms_that_moved_over_0.15_angstrom": {"O12": [10.43, 10.06, 4.2], "O13": [8.11, 3.65, 7.64], "O14": [9.17, 7.06, 1.29], "O16": [8.84, 7.65, 4.54], "O21": [6.06, 2.85, 5.5], "O25": [7.81, 5.21, 4.89], "O50": [6.81, 8.08, 2.59], "O51": [8.08, 8.7, 7.07], "O62": [8.59, 7.15, 9.24], "Sn68": [8.08, 6.6, 3.02], "Sn74": [9.68, 8.6, 8.38], "Zn86": [8.34, 6.71, 6.25], "Zn93": [7.72, 8.87, 0.94], "Zn99": [5.27, 3.39, 3.74], "N105": [8.99, 4.96, 4.0]}}, {"charge": "0", "unpaired_electrons": 1, "carriers": "on or beside the defect", "formation_energy_in_hse06_ev": 4.62, "formation_energy_in_r2scan_ev": 4.56, "bonds_of_the_added_N": "Sn at 2.10, Sn at 2.12, Sn at 2.12 Å", "atoms_with_most_spin": [{"atom": "N105", "spin": 0.93}], "unpaired_electrons_tried_in_either_method": [1], "starts": {"HSE06": 1, "r²SCAN": 12}, "largest_force_ev_per_angstrom": 0.027}, {"charge": "−1", "unpaired_electrons": 0, "lowest_of_the_charges_tried_at_fermi_levels": "above 1.49 eV", "formation_energy_in_hse06_ev": 6.08, "formation_energy_in_r2scan_ev": 5.18, "correction_included_in_hse06_ev": 0.12, "bonds_of_the_added_N": "Sn at 2.00, Sn at 2.02, Sn at 2.02 Å", "unpaired_electrons_tried_in_either_method": [0], "starts": {"HSE06": 1, "r²SCAN": 7}, "largest_force_ev_per_angstrom": 0.027, "relaxed_positions_of_atoms_that_moved_over_0.15_angstrom": {"Zn99": [5.4, 3.8, 3.57]}}]}